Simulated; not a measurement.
{"material": "amorphous SiO₂/largely crystalline HfO₂ with an oxide layer of 75% Al and 25% Ag", "family": "dipole layers between amorphous silica and largely crystalline hafnia", "design": {"dopant": "Al", "codopant": "Ag", "share": 25}, "added_cations_1e14_per_cm2": {"Ag": 1.81, "Al": 5.44}, "method": "Learned potentials made this structure. NEP89 quenched the two films, and PET-MAD relaxed them, and then, with every mass set to 25 u, melted the middle of the stack at 5000 K, held it at 3200 K for 4.5 ps, cooled it to 1400 K in 9 ps and then to 100 K, and relaxed it. r²SCAN at 500 eV (PAW, Γ point, dipole correction) then relaxed it for up to 12 steps, towards 0.12 eV/Å. Atoms tagged 0 stayed where the potentials put them, and those tagged 2 moved as one body. The undoped stacks' and crystalline oxides' values were calculated beforehand in the DFT code, with the same PAW files. A threshold shift is the vacuum step of a blank, which is the same stack with a layer of HfO₂, less this stack's.", "check_against_measurements": "This method missed its check: for six elements, differences between mean shifts were 0.32 V off, where 0.25 was allowed and predicting no change gives 0.44. That supports a large change's direction, and not its size. The other quantities are unchecked. No measured shift was compared for Ag. Measured with Al alone, in other stacks: +40 mV for each 10¹⁴/cm² (Suarez-Segovia et al., IEEE Electron Device Letters), and +0.12 V for 0.56 nm of its oxide (Zheng et al., IEEE Transactions on Electron Devices, 2022).", "limits": "There is no silicon channel, gate metal or fixed charge, and the layer was put at the interface by hand. The potentials have no explicit long-range electrostatics. PET-MAD's energies favour large dipoles more than r²SCAN's do, so it probably exaggerates differences between layers. The slab's free faces can set its gap. The melt's height is fixed by an assumed volume for each oxide, which the added thickness mostly repeats.", "note": "This is one small glass. Its step scatters from glass to glass by 0.6 to 1.2 V, depending on the layer, so only the mean of many is a prediction. A state's shares are as the DFT code divides it among the atoms, and another division would give other shares.", "zero_of_the_shifts": "The blank only adds HfO₂ to HfO₂, which should shift nothing, yet its vacuum step lies 0.26 ± 0.05 V from that of the stack with no layer, for an unknown cause. So the zero of these shifts is unsure by about that much, and those from the blank were mostly more negative than the measured ones.", "threshold_shift_of_all_cells_V": {"mean": -0.353, "standard_error": 0.078, "cells": 125, "mean_from_the_stack_with_no_layer": -0.095}, "r2SCAN": {"vacuum_step_hafnia_less_silica_eV": -0.718, "slab_gap_eV": 3.254, "highest_filled_state_shares": {"O": 0.4, "Si": 0.0, "Hf": 0.03, "Al": 0.01, "Ag": 0.56}, "lowest_empty_state_shares": {"O": 0.5, "Si": 0.06, "Hf": 0.01, "Al": 0.04, "Ag": 0.39}, "threshold_shift_V": -0.62, "largest_force_left_eV_per_angstrom": 0.116, "dopants": {"Ag": {"effective_coordination_number": 3.51, "oxygen_bond_angstrom": 2.414, "share_of_its_oxygens_on_Si": 0.62, "share_of_its_oxygens_on_Hf": 0.25}, "Al": {"effective_coordination_number": 4.38, "oxygen_bond_angstrom": 1.804, "share_of_its_oxygens_on_Si": 0.39, "share_of_its_oxygens_on_Hf": 0.5}}, "Si_O_Si_bridges": 44, "oxygens_on_one_Si": 9, "O_O_bonds": 0}, "structure_from_the_learned_potentials": {"cell_angstrom": [10.5, 10.5, 29.0], "elements": "O Si O O O O Si O O O Si O O O Si O O Si O Si O Si O O O Si O Si Si O Si Si O O O O Si O O O O O Si O O O O O Si Si Si Si O O O O O O O O Si O O Si Si Si O O Si O Si O Hf O O O Hf Hf Hf O O O Hf Hf O O O Hf Hf O O Hf O O O O Hf O O Hf Hf Hf O O O O O O Hf O Hf O O O O O Hf O Hf Hf O Hf O Hf O O O O O O Hf O Hf O O O O O Hf Hf O O O O Al O Ag O Al O O O Al Ag O O O Al O Al Al O", "tags": "101011110110010110111010100010111101110000100001001010100100000101101100222222211122122112121111122112221122211121212121212121212211221212111211111111111111111111", "positions_angstrom": [[8.403, 4.705, 12.325], [9.276, 6.598, 8.956], [1.135, 9.962, 10.074], [2.996, 5.014, 5.239], [6.435, 3.258, 13.216], [7.461, 8.554, 12.99], [9.388, 5.769, 11.682], [7.915, 0.604, 13.273], [1.563, 6.036, 6.97], [8.621, 6.4, 10.402], [10.453, 10.283, 11.179], [9.256, 2.443, 7.523], [2.486, 1.594, 8.963], [5.371, 10.056, 12.92], [8.118, 1.306, 7.412], [9.44, 0.673, 10.297], [2.563, 5.106, 9.994], [5.619, 5.34, 8.51], [3.152, 0.465, 11.331], [2.538, 0.248, 9.866], [7.822, 2.461, 11.153], [3.418, 9.474, 7.493], [5.762, 1.32, 17.529], [8.483, 7.932, 8.437], [7.387, 10.455, 19.167], [4.455, 5.193, 5.942], [5.246, 6.572, 5.579], [1.819, 4.564, 6.306], [10.436, 3.442, 14.524], [4.248, 5.209, 7.599], [2.301, 0.539, 12.742], [1.224, 4.18, 10.191], [9.159, 2.752, 13.624], [0.177, 5.074, 11.004], [0.328, 7.123, 8.902], [3.899, 6.696, 11.884], [6.93, 10.077, 12.566], [2.778, 1.957, 13.38], [0.644, 3.569, 8.81], [4.739, 2.2, 7.656], [10.146, 8.079, 6.528], [4.772, 8.794, 6.917], [9.141, 8.277, 13.272], [6.522, 4.073, 7.99], [7.016, 1.912, 6.378], [3.622, 9.763, 9.095], [6.17, 6.789, 8.037], [6.984, 10.374, 10.96], [5.922, 2.996, 6.9], [5.887, 7.631, 6.664], [7.877, 1.08, 10.33], [8.675, 8.676, 7.012], [0.714, 0.604, 12.379], [8.685, 10.321, 7.06], [1.636, 2.993, 11.218], [0.257, 4.085, 6.203], [2.465, 3.141, 6.827], [9.805, 6.852, 12.78], [2.119, 8.528, 7.346], [7.323, 1.287, 8.827], [10.026, 3.853, 7.656], [3.101, 0.407, 6.76], [5.366, 3.873, 5.64], [3.822, 5.324, 10.991], [0.922, 7.451, 7.409], [7.902, 3.195, 12.59], [3.617, 4.26, 12.249], [9.201, 5.213, 8.057], [2.323, 3.326, 12.661], [5.177, 5.25, 10.076], [3.167, 1.871, 7.508], [7.318, 8.254, 6.174], [9.831, 2.388, 22.232], [8.476, 9.392, 23.692], [3.226, 5.888, 23.702], [8.476, 5.888, 23.694], [9.844, 5.887, 22.225], [7.174, 4.136, 23.331], [9.844, 9.389, 22.223], [5.171, 4.263, 17.711], [2.646, 9.797, 13.664], [5.204, 9.306, 20.141], [1.929, 7.638, 23.332], [7.181, 7.639, 23.323], [9.292, 10.316, 16.808], [8.418, 0.652, 21.742], [6.026, 2.39, 23.76], [2.246, 1.282, 19.746], [9.925, 7.427, 19.07], [3.168, 4.13, 21.751], [7.708, 7.44, 18.946], [1.921, 0.64, 23.339], [1.199, 3.988, 13.628], [4.32, 7.802, 17.601], [6.898, 2.891, 19.429], [0.832, 0.448, 18.713], [5.491, 0.79, 19.407], [0.774, 2.388, 23.761], [5.697, 4.136, 21.947], [9.374, 0.665, 18.72], [8.646, 3.818, 19.614], [4.592, 5.888, 22.229], [0.448, 4.136, 21.949], [6.036, 5.893, 23.752], [9.679, 9.088, 11.879], [9.825, 2.291, 20.149], [3.18, 7.64, 21.748], [5.696, 0.642, 21.947], [4.579, 2.39, 22.238], [9.455, 9.215, 20.024], [4.678, 6.023, 16.759], [3.043, 5.686, 18.094], [6.037, 9.387, 23.753], [7.071, 9.269, 15.694], [5.706, 7.64, 21.935], [3.59, 0.3, 18.772], [7.174, 0.641, 23.331], [0.232, 2.046, 15.302], [4.591, 9.39, 22.231], [9.09, 0.89, 14.924], [3.217, 2.391, 23.72], [3.306, 7.431, 19.214], [8.418, 4.129, 21.743], [8.441, 5.749, 16.216], [0.784, 5.892, 23.756], [7.372, 1.543, 15.717], [3.225, 9.391, 23.703], [4.41, 2.343, 20.17], [0.448, 0.643, 21.948], [3.166, 0.652, 21.753], [6.974, 2.995, 17.276], [4.404, 5.949, 20.166], [1.923, 4.135, 23.338], [8.468, 2.39, 23.711], [4.753, 7.942, 14.48], [0.458, 7.639, 21.939], [8.472, 7.352, 14.782], [8.431, 7.64, 21.738], [7.257, 8.702, 20.176], [3.826, 4.191, 19.28], [1.384, 7.732, 19.091], [0.784, 9.386, 23.755], [8.831, 2.376, 17.833], [9.708, 5.71, 20.069], [6.649, 7.682, 14.681], [6.283, 6.166, 13.517], [2.615, 0.729, 16.617], [9.527, 7.419, 17.074], [4.274, 9.612, 14.22], [8.159, 4.814, 17.925], [4.378, 5.228, 14.836], [4.554, 0.12, 15.557], [6.061, 4.568, 14.271], [4.642, 8.731, 11.019], [9.663, 9.37, 14.456], [2.212, 3.078, 19.004], [9.892, 4.67, 15.382], [6.174, 0.276, 16.122], [7.095, 4.236, 15.627], [8.859, 8.747, 16.031], [4.546, 6.49, 13.523], [6.513, 6.658, 16.213]]}, "structure_after_r2SCAN": {"cell_angstrom": [10.5, 10.5, 29.0], "elements": "O Si O O O O Si O O O Si O O O Si O O Si O Si O Si O O O Si O Si Si O Si Si O O O O Si O O O O O Si O O O O O Si Si Si Si O O O O O O O O Si O O Si Si Si O O Si O Si O Hf O O O Hf Hf Hf O O O Hf Hf O O O Hf Hf O O Hf O O O O Hf O O Hf Hf Hf O O O O O O Hf O Hf O O O O O Hf O Hf Hf O Hf O Hf O O O O O O Hf O Hf O O O O O Hf Hf O O O O Al O Ag O Al O O O Al Ag O O O Al O Al Al O", "tags": "101011110110010110111010100010111101110000100001001010100100000101101100222222211122122112121111122112221122211121212121212121212211221212111211111111111111111111", "positions_angstrom": [[8.401, 4.65, 12.275], [9.276, 6.598, 8.956], [1.151, 9.959, 10.07], [2.996, 5.014, 5.239], [6.517, 3.196, 13.31], [7.56, 8.489, 13.035], [9.389, 5.722, 11.66], [8.021, 0.531, 13.293], [1.563, 6.036, 6.97], [8.622, 6.397, 10.4], [10.489, 10.255, 11.199], [9.256, 2.443, 7.523], [2.486, 1.594, 8.963], [5.474, 10.018, 12.922], [8.118, 1.306, 7.412], [9.471, 0.667, 10.334], [2.583, 5.108, 10.053], [5.619, 5.34, 8.51], [3.187, 0.413, 11.334], [2.551, 0.245, 9.871], [7.783, 2.399, 11.173], [3.418, 9.474, 7.493], [6.058, 1.144, 17.657], [8.483, 7.932, 8.437], [7.758, 10.276, 19.278], [4.455, 5.193, 5.942], [5.246, 6.572, 5.579], [1.819, 4.564, 6.306], [10.502, 3.405, 14.484], [4.248, 5.209, 7.599], [2.373, 0.476, 12.767], [1.249, 4.157, 10.198], [9.25, 2.707, 13.568], [0.169, 5.032, 10.977], [0.328, 7.123, 8.902], [4.007, 6.622, 11.985], [7.037, 10.006, 12.578], [2.829, 1.908, 13.372], [0.644, 3.569, 8.81], [4.739, 2.2, 7.656], [10.146, 8.079, 6.528], [4.772, 8.794, 6.917], [9.233, 8.209, 13.285], [6.522, 4.073, 7.99], [7.016, 1.912, 6.378], [3.622, 9.763, 9.095], [6.17, 6.789, 8.037], [7.068, 10.285, 10.963], [5.922, 2.996, 6.9], [5.887, 7.631, 6.664], [7.896, 1.036, 10.333], [8.675, 8.676, 7.012], [0.777, 0.524, 12.422], [8.685, 10.321, 7.06], [1.664, 2.95, 11.2], [0.257, 4.085, 6.203], [2.465, 3.141, 6.827], [9.852, 6.782, 12.762], [2.119, 8.528, 7.346], [7.323, 1.287, 8.827], [10.026, 3.853, 7.656], [3.101, 0.407, 6.76], [5.366, 3.873, 5.64], [3.865, 5.29, 11.041], [0.922, 7.451, 7.409], [7.945, 3.137, 12.602], [3.686, 4.165, 12.234], [9.201, 5.213, 8.057], [2.375, 3.265, 12.64], [5.189, 5.244, 10.073], [3.167, 1.871, 7.508], [7.318, 8.254, 6.174], [10.222, 2.184, 22.332], [8.867, 9.188, 23.793], [3.617, 5.684, 23.802], [8.867, 5.683, 23.794], [10.235, 5.683, 22.325], [7.566, 3.931, 23.431], [10.235, 9.185, 22.324], [5.449, 4.071, 17.833], [2.784, 9.759, 13.697], [5.607, 9.099, 20.259], [2.32, 7.434, 23.432], [7.572, 7.434, 23.424], [9.549, 10.221, 16.818], [8.809, 0.448, 21.842], [6.417, 2.186, 23.86], [2.553, 1.05, 19.887], [10.256, 7.242, 19.113], [3.559, 3.926, 21.851], [8.036, 7.226, 19.058], [2.312, 0.436, 23.439], [1.263, 3.957, 13.591], [4.577, 7.591, 17.738], [7.243, 2.781, 19.528], [1.183, 0.253, 18.738], [5.844, 0.57, 19.526], [1.165, 2.184, 23.862], [6.088, 3.932, 22.047], [9.702, 0.507, 18.765], [9.021, 3.642, 19.681], [4.983, 5.684, 22.33], [0.839, 3.932, 22.049], [6.427, 5.689, 23.852], [9.74, 9.026, 11.871], [10.174, 2.075, 20.233], [3.571, 7.436, 21.848], [6.087, 0.438, 22.048], [4.97, 2.185, 22.339], [9.828, 9.003, 20.098], [4.881, 5.812, 16.898], [3.312, 5.463, 18.284], [6.428, 9.183, 23.854], [7.278, 9.187, 15.775], [6.098, 7.436, 22.036], [3.922, 0.024, 18.998], [7.566, 0.437, 23.431], [0.314, 2.025, 15.271], [4.982, 9.186, 22.332], [9.26, 0.797, 14.924], [3.608, 2.187, 23.82], [3.61, 7.212, 19.368], [8.81, 3.925, 21.843], [8.592, 5.684, 16.315], [1.176, 5.688, 23.856], [7.591, 1.458, 15.788], [3.616, 9.187, 23.804], [4.787, 2.134, 20.276], [0.839, 0.438, 22.048], [3.558, 0.448, 21.853], [7.255, 2.872, 17.386], [4.784, 5.742, 20.275], [2.314, 3.931, 23.438], [8.859, 2.186, 23.811], [4.923, 7.922, 14.518], [0.849, 7.435, 22.039], [8.62, 7.283, 14.832], [8.822, 7.436, 21.838], [7.64, 8.499, 20.294], [4.156, 3.971, 19.451], [1.701, 7.567, 19.182], [1.175, 9.181, 23.855], [9.139, 2.229, 17.931], [10.081, 5.533, 20.146], [6.796, 7.619, 14.78], [6.426, 6.099, 13.624], [2.896, 0.262, 16.89], [9.773, 7.332, 17.12], [4.419, 9.587, 14.252], [8.478, 4.652, 17.986], [4.527, 5.161, 14.931], [4.77, 0.057, 15.607], [6.211, 4.503, 14.382], [4.658, 8.709, 11.086], [9.827, 9.281, 14.445], [2.545, 2.849, 19.182], [9.97, 4.638, 15.338], [6.391, 0.188, 16.186], [7.238, 4.15, 15.74], [9.093, 8.656, 16.065], [4.694, 6.438, 13.618], [6.673, 6.566, 16.299]]}, "run_times": ["melt and quench of 2 cells with the learned potential PET-MAD, 64 runs (162 atoms): 2,179 to 6,500 s each on 4 vCPUs (AMD EPYC, Intel Xeon).", "r²SCAN relaxation, 127 runs (162 atoms): 92 to 948 s each on 16 vCPUs (AMD EPYC, Intel Xeon).", "HSE06 single point, 4 runs (162 atoms): 328 to 1,134 s each on 16 vCPUs (AMD EPYC, Intel Xeon)."]}